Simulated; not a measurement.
{"title": "Mg(C₅H₅)₂(g) + H* → MgC₅H₅* + C₅H₆(g), at a surface N adatom on H-covered In₀.₂₅Ga₀.₇₅N(0001)-2×2 with N adatoms", "sort": "exchange with a surface group", "process": "epitaxy on In₀.₂₅Ga₀.₇₅N from the vapour, or its doping, pretreatment or contamination", "equation": "Mg(C₅H₅)₂(g) + H* → MgC₅H₅* + C₅H₆(g)", "surface": "H-covered In₀.₂₅Ga₀.₇₅N(0001)-2×2 with N adatoms: the face that ends in Ga, with one adatom over a hollow and one rest atom in each 2×2 unit. Each dangling bond bears H. The site is a surface N atom. In the equation, * marks a group on the surface.", "molecules": ["magnesocene"], "series": [{"series": "exchange with a surface group, as the crystal changes (reaction: Mg(C₅H₅)₂(g) + H* → MgC₅H₅* + C₅H₆(g); face: (0001)-2×2 with N adatoms; cover of the other sites: H; at a surface N adatom)", "what_changes": "the crystal", "here": "In₀.₂₅Ga₀.₇₅N"}, {"series": "exchange with a surface group, as the face changes (reaction: Mg(C₅H₅)₂(g) + H* → MgC₅H₅* + C₅H₆(g); crystal: In₀.₂₅Ga₀.₇₅N; cover of the other sites: H)", "what_changes": "the face", "here": "(0001)-2×2 with N adatoms, at a surface N adatom"}], "method": {"slab": "The slab has 8 atomic layers, and was built at the weighted mean of the r²SCAN+rVV10 lattice constants of GaN and InN. Its atoms are in one fixed random arrangement, apart from the site's, and other arrangements would give other values. Its lowest two layers are held, as is the underside's ending of H on three dangling bonds in four and BF₃ on the fourth. The top's reconstruction and cover were chosen, and weren't tested against others. For this record DFT relaxed all but the 45 held atoms of the slab's 126 (Ga₃₆In₁₂B₃N₅₁H₁₅F₉), in a periodic cell of 11.32 by 11.32 Å at 120° (1.11 nm²) that is 30 Å high.", "dft": "Plane-wave PAW DFT in our DFT code, with a cutoff of 570 eV (around which the plane waves fade out), a 2×2 mesh of k-points shifted from Γ by 0.5 and 0.5 of a step, Gaussian smearing of 0.02 eV and a dipole correction. Each gas is one molecule in a box, at the same cutoff. Structures were converged on r²SCAN+rVV10's own forces, to 0.03 eV/Å unless a doubt says otherwise, by our optimiser, in which a learned potential only chooses the next point. Each energy is then a single point with a search for lower electronic states, magnetic ones included. The values in HSE06-D3(BJ), rev-vdW-DF2, RPBE and ωB97M-V are such single points on r²SCAN+rVV10's structures, and not those methods' own minima or saddles. RPBE has no dispersion term, so can put a state that dispersion binds, as it does a large adsorbed molecule, far too high.", "search": "Paths were searched with the potential PET-MAD (PET-MAD-S 1.6, learned from r²SCAN without spin), with D3(BJ) added. From 1 choice of reacting atoms it relaxed 157 poses with the bonds half made, tried to climb from 20 of them to saddles, and drove the bonds from 10 other starts, and found 26 paths, repeats included. 6 of the lowest paths were then tried in DFT. The record gives one that runs downhill from the gas if there is one, and otherwise the lowest, preferring those without side reactions. Each saddle has a negative curvature in DFT, and was followed down on both sides. A lower path, or another reaction altogether, may exist. Any barrier between the gas and the path's start wasn't searched for in DFT.", "zero_point_terms": "They are harmonic, from the vibrations of 16 atoms at and around the reacting bonds, with all the others held. Each is for r²SCAN+rVV10's own states, and needn't suit a method whose value is between others. None is given for a value whose free molecule isn't wholly among those atoms.", "warnings": "The optimiser's points go through the program's interface for dynamics, which can warn of a trajectory's energy whenever the search jumps to an unrelated structure. A real change of electronic state at a given structure shows against its single point, and is then listed as a doubt."}, "known_errors": ["This sort of step hasn't been checked against measurements. Where 17 of our saddles' energies from the gas were set against experiments, mostly for small molecules on silicon and metals, r²SCAN+rVV10 was off by 0.38 eV on average (70% of their mean size), and too low in 16. On the same structures the error was 0.30 eV (55%) in rev-vdW-DF2, 0.28 eV (51%) in RPBE.", "In 94 random steps of this kind, a second search with two to four times the tries found a path more than 0.1 eV lower, or one with no barrier, in 6, where barriers averaged 1.0 eV. Six slower ones hadn't ended, and neither search can find a mechanism that wasn't among its routes.", "On our structures, mostly of non-metals, VASP's single points repeated 133 of r²SCAN+rVV10's barriers to 0.008 eV on average (1% of their mean size), and 159 reaction energies to 0.012 eV (1%). A finer k-mesh moved such values by under 0.01 eV on average (under 1%), and by 0.17 eV at most.", "Energies are electronic ones, extrapolated to no smearing, with no zero-point, thermal or entropy terms and no spin–orbit coupling. They hold for this slab and coverage, and the slab's size wasn't varied for this case."], "reacting_bonds": {"site_and_mechanism": "the molecule's C atom bonds to the surface group's H atom, and the rest of the molecule stays on the surface", "bonds_to_form": ["C128–H125"], "bonds_to_break": ["Mg127–C128", "N119–H125"], "pairs_that_the_search_drew_together": ["Mg127–N119"], "bonds_free_to_break_or_stay": ["Mg127–C129", "Mg127–C130", "Mg127–C131", "Mg127–C132"]}, "outcome": "Two saddles were found on the path. The path's largest rise is from intermediate 1 to the products apart.", "values": [{"quantity": "barrier", "definition": "The energy of saddle 2 less that of intermediate 1. It's the path's largest rise from a minimum to a later saddle.", "eV": {"r²SCAN+rVV10": 1.91, "HSE06-D3(BJ)": 2.0, "rev-vdW-DF2": 1.71, "RPBE": 1.66, "ωB97M-V": 2.15}, "agreement": "The slab's 4 methods with dispersion span 0.44 eV, or 23% of r²SCAN+rVV10's value.", "zero_point_term_to_add_eV": {"r²SCAN+rVV10": -0.12}}, {"quantity": "saddle's energy from the gas", "definition": "The energy of saddle 2 less that of the reactants apart. It's negative where the saddle lies below the gas's level.", "eV": {"r²SCAN+rVV10": 0.33, "HSE06-D3(BJ)": 0.18, "rev-vdW-DF2": 0.37, "RPBE": 1.72, "ωB97M-V": 0.4}, "agreement": "The slab's 4 methods with dispersion agree on the sign, and span 0.22 eV, or 67% of r²SCAN+rVV10's value. RPBE, without dispersion, has the same sign as r²SCAN+rVV10."}, {"quantity": "reverse barrier, out of an earlier well", "definition": "The energy of saddle 1 less that of intermediate 1. It's the largest such rise on the way back from the path's end. Intermediate 1 comes before the step's own change is complete, and from the path's end back to it the largest rise is only 0.38 eV in r²SCAN+rVV10.", "eV": {"r²SCAN+rVV10": 1.12, "HSE06-D3(BJ)": 1.2, "rev-vdW-DF2": 1.07, "RPBE": 0.83, "ωB97M-V": 1.17}, "agreement": "The slab's 4 methods with dispersion span 0.13 eV, or 12% of r²SCAN+rVV10's value.", "zero_point_term_to_add_eV": {"r²SCAN+rVV10": -0.03}}, {"quantity": "largest rise", "definition": "Each method's own largest rise from one state to a later one, between the reactants and the products, among the states that it calculated. In r²SCAN+rVV10 it's from intermediate 1 to the products apart.", "eV": {"r²SCAN+rVV10": 2.32, "HSE06-D3(BJ)": 2.4, "rev-vdW-DF2": 1.94, "RPBE": 1.72, "ωB97M-V": 2.41}, "agreement": "The slab's 4 methods with dispersion span 0.47 eV, or 20% of r²SCAN+rVV10's value.", "zero_point_term_to_add_eV": {"r²SCAN+rVV10": -0.04}}, {"quantity": "adsorption energy", "definition": "The energy of intermediate 1 less that of the reactants apart. It's negative where the gas binds. The value includes a change of the surface's own, in which Ga10–N119 parted. In that state a ligand has slipped on its centre (Mg127–C138, Mg127–C141 and Mg127–C142 parted). Only places near the reacting sites were searched.", "eV": {"r²SCAN+rVV10": -1.58, "HSE06-D3(BJ)": -1.81, "rev-vdW-DF2": -1.34, "RPBE": 0.06, "ωB97M-V": -1.75}, "agreement": "The slab's 4 methods with dispersion agree on the sign, and span 0.47 eV, or 30% of r²SCAN+rVV10's value. RPBE, without dispersion, has the opposite sign to r²SCAN+rVV10."}, {"quantity": "reaction energy", "definition": "The energy of the products apart less that of the reactants apart. It's negative where the step releases energy. The surface after was relaxed from this path's end, and may not be in its lowest form.", "eV": {"r²SCAN+rVV10": 0.74, "HSE06-D3(BJ)": 0.58, "rev-vdW-DF2": 0.59, "RPBE": 0.75, "ωB97M-V": 0.66}, "agreement": "The slab's 4 methods with dispersion agree on the sign, and span 0.16 eV, or 22% of r²SCAN+rVV10's value. RPBE, without dispersion, has the same sign as r²SCAN+rVV10."}, {"quantity": "reaction energy before anything leaves", "definition": "The energy of the path's end less that of the reactants apart.", "eV": {"r²SCAN+rVV10": -0.05, "HSE06-D3(BJ)": -0.26, "rev-vdW-DF2": -0.02, "RPBE": 1.18, "ωB97M-V": -0.19}, "agreement": "The slab's 4 methods with dispersion agree on the sign, and span 0.24 eV. RPBE, without dispersion, has the opposite sign to r²SCAN+rVV10."}, {"quantity": "desorption energy of what leaves", "definition": "The energy of the products apart less that of the path's end. It includes the surface's relaxation afterwards, and no barrier to it was searched for.", "eV": {"r²SCAN+rVV10": 0.79, "HSE06-D3(BJ)": 0.84, "rev-vdW-DF2": 0.62, "RPBE": -0.43, "ωB97M-V": 0.85}, "agreement": "The slab's 4 methods with dispersion agree on the sign, and span 0.23 eV, or 29% of r²SCAN+rVV10's value. RPBE, without dispersion, has the opposite sign to r²SCAN+rVV10.", "zero_point_term_to_add_eV": {"r²SCAN+rVV10": -0.03}}], "rate_constants": {"about": "log₁₀ of rates in s⁻¹ over one saddle at one site, by harmonic transition-state theory. Each takes its method's energies, and r²SCAN+rVV10's quantum vibrations of the atoms that the zero-point terms cover, with those under 50 cm⁻¹ raised to that. The spread is that of the methods with dispersion. It isn't the whole error, since tunnelling, other paths, anharmonic motion and the other atoms' entropy are left out. None is given where a barrier is too low for the theory, or from a molecule that the method binds by under 3kT. They haven't been checked against measurements, and aren't rates of growth or etching.", "tables": [{"of": "From intermediate 1 over saddle 2. The molecule can desorb instead, so this doesn't rank gases by how readily they react. The products lie above this saddle, so the whole step can be far slower.", "rates": [{"celsius": 700, "log10_per_second": {"r²SCAN+rVV10": 3.6, "HSE06-D3(BJ)": 3.1, "rev-vdW-DF2": 4.6, "RPBE": null, "ωB97M-V": 2.4}, "spread_in_decades": 2.2}, {"celsius": 900, "log10_per_second": {"r²SCAN+rVV10": 5.2, "HSE06-D3(BJ)": 4.8, "rev-vdW-DF2": 6.0, "RPBE": null, "ωB97M-V": 4.2}, "spread_in_decades": 1.8}, {"celsius": 1100, "log10_per_second": {"r²SCAN+rVV10": 6.3, "HSE06-D3(BJ)": 6.0, "rev-vdW-DF2": 7.1, "RPBE": null, "ωB97M-V": 5.5}, "spread_in_decades": 1.6}]}]}, "states": {"about": "All of these are r²SCAN+rVV10's, unless a key names another method. An atom's number is its place in the cell, and a bonded neighbour is any atom within about 1.3 times the sum of the covalent radii, which at a saddle can be a mere contact. Energies count from the surface before the step, with any arriving gas far away. An imaginary wavenumber is from DFT's curvature along a direction that the optimiser's model gave, so its size is a lower limit. Stiff vibrations are the harmonic ones above 1300 cm⁻¹, of the atoms around the reacting bonds alone. A slab's gap and edges are those of the whole thin slab at its k-points, surface states and underside included, so they aren't the material's own. Those points omit Γ, so they can overstate even the slab's gap, and serve only to compare states. Where a molecule has no bound empty level, its LUMO is a state of its box. The dipole is the whole cell's, and is positive where its positive end is on top.", "in_order": [{"state": "the surface before the step", "is": "a minimum", "lengths_Å": {"N119–H125": 1.02}, "stiff_vibrations_per_cm": [3493], "bonded_neighbours_Å": {"N119": "H125 1.02, Ga6 2.06, Ga10 2.11, In7 2.24", "H125": "N119 1.02"}, "bader_charges_e": {"N119": -1.38, "H125": 0.36}, "gap_eV": {"r²SCAN+rVV10": 2.18, "HSE06-D3(BJ)": 2.97}, "band_edges_from_the_vacuum_eV": {"r²SCAN+rVV10": {"highest_filled": -5.45, "lowest_empty": -3.26}, "HSE06-D3(BJ)": {"highest_filled": -5.89, "lowest_empty": -2.92}}, "dipole_e_Å": 1.64}, {"state": "the arriving gas", "is": "a molecule of MgC₁₀H₁₀", "lengths_Å": {"Mg127–C128": 2.32, "Mg127–C129": 2.32, "Mg127–C130": 2.32, "Mg127–C131": 2.32, "Mg127–C132": 2.32}, "bonded_neighbours_Å": {"Mg127": "10 C at 2.32 to 2.32", "C128": "H133 1.08, C129 1.42, C132 1.42, Mg127 2.32", "C129": "H134 1.08, C128 1.42, C130 1.42, Mg127 2.32", "C130": "H135 1.08, C131 1.42, C129 1.42, Mg127 2.32", "C131": "H136 1.08, C132 1.42, C130 1.42, Mg127 2.32", "C132": "H137 1.08, C131 1.42, C128 1.42, Mg127 2.32"}, "bader_charges_e": {"Mg127": 1.71, "C128": -0.2, "C129": -0.2, "C130": -0.2, "C131": -0.2, "C132": -0.2}, "homo_lumo_gap_eV": {"r²SCAN+rVV10": 5.24, "HSE06-D3(BJ)": 5.38}}, {"state": "the path's start", "is": "a minimum", "energy_eV": -0.76, "lengths_Å": {"C128–H125": 5.0, "Mg127–C128": 2.3, "N119–H125": 1.02, "Mg127–N119": 4.99, "Mg127–C129": 2.3, "Mg127–C130": 2.31, "Mg127–C131": 2.32, "Mg127–C132": 2.32}, "bonded_neighbours_Å": {"N119": "H125 1.02, Ga6 2.07, Ga10 2.14, In7 2.24", "H125": "N119 1.02", "Mg127": "10 C at 2.30 to 2.38", "C128": "H133 1.08, C132 1.42, C129 1.42, Mg127 2.30", "C129": "H134 1.08, C130 1.42, C128 1.42, Mg127 2.30", "C130": "H135 1.08, C131 1.42, C129 1.42, Mg127 2.31", "C131": "H136 1.08, C130 1.42, C132 1.42, Mg127 2.32", "C132": "H137 1.08, C131 1.42, C128 1.42, Mg127 2.32"}, "bader_charges_e": {"N119": -1.38, "H125": 0.34, "Mg127": 1.71, "C128": -0.21, "C129": -0.22, "C130": -0.2, "C131": -0.19, "C132": -0.2, "sum over the atoms from the gas": 0.03}, "gap_eV": {"r²SCAN+rVV10": 2.24, "HSE06-D3(BJ)": 3.02}, "dipole_e_Å": 2.06}, {"state": "saddle 1", "is": "a saddle", "energy_eV": -0.46, "lengths_Å": {"C128–H125": 3.41, "Mg127–C128": 2.44, "N119–H125": 1.02, "Mg127–N119": 2.89, "Mg127–C129": 2.42, "Mg127–C130": 2.36, "Mg127–C131": 2.35, "Mg127–C132": 2.4}, "angles_deg": {"Mg127–C128–H125": 46, "N119–H125–C128": 143}, "imaginary_wavenumber_per_cm": 54, "bonded_neighbours_Å": {"N119": "H125 1.02, Ga6 2.02, Ga10 2.26, In7 2.24", "H125": "N119 1.02", "Mg127": "10 C at 2.35 to 2.45", "C128": "H133 1.08, C129 1.41, C132 1.41, Mg127 2.44", "C129": "H134 1.08, C128 1.41, C130 1.41, Mg127 2.42", "C130": "H135 1.08, C129 1.41, C131 1.42, Mg127 2.36", "C131": "H136 1.08, C130 1.42, C132 1.42, Mg127 2.35", "C132": "H137 1.08, C128 1.41, C131 1.42, Mg127 2.40"}, "bader_charges_e": {"N119": -1.42, "H125": 0.33, "Mg127": 1.73, "C128": -0.16, "C129": -0.15, "C130": -0.2, "C131": -0.21, "C132": -0.2}, "gap_eV": {"r²SCAN+rVV10": 1.86, "HSE06-D3(BJ)": 2.56}, "dipole_e_Å": 1.45}, {"state": "intermediate 1", "is": "a minimum", "energy_eV": -1.58, "lengths_Å": {"C128–H125": 3.32, "Mg127–C128": 2.39, "N119–H125": 1.03, "Mg127–N119": 2.02, "Mg127–C129": 2.35, "Mg127–C130": 2.36, "Mg127–C131": 2.41, "Mg127–C132": 2.44}, "bonded_neighbours_Å": {"N119": "H125 1.03, Ga6 1.98, Mg127 2.02, In7 2.29", "H125": "N119 1.03", "Mg127": "N119 2.02, C129 2.35, C139 2.35, C130 2.36, C128 2.39, C131 2.41, C132 2.44, C140 2.62", "C128": "H133 1.08, C132 1.41, C129 1.42, Mg127 2.39", "C129": "H134 1.08, C130 1.42, C128 1.42, Mg127 2.35", "C130": "H135 1.08, C129 1.42, C131 1.42, Mg127 2.36", "C131": "H136 1.08, C132 1.41, C130 1.42, Mg127 2.41", "C132": "H137 1.08, C131 1.41, C128 1.41, Mg127 2.44"}, "bader_charges_e": {"N119": -1.55, "H125": 0.34, "Mg127": 1.71, "C128": -0.19, "C129": -0.19, "C130": -0.2, "C131": -0.19, "C132": -0.15}, "gap_eV": {"r²SCAN+rVV10": 2.25, "HSE06-D3(BJ)": 2.97}, "dipole_e_Å": 1.64, "other_bonds_since_the_reactants": "Ga10–C142 formed, and Ga10–N119, Mg127–C138, Mg127–C141 and Mg127–C142 parted"}, {"state": "saddle 2", "is": "a saddle", "energy_eV": 0.33, "lengths_Å": {"C128–H125": 1.25, "Mg127–C128": 3.01, "N119–H125": 1.67, "Mg127–N119": 1.98, "Mg127–C129": 2.43, "Mg127–C130": 2.67, "Mg127–C131": 3.43, "Mg127–C132": 3.64}, "angles_deg": {"Mg127–C128–H125": 48, "N119–H125–C128": 162}, "imaginary_wavenumber_per_cm": 545, "bonded_neighbours_Å": {"N119": "Ga6 1.98, Mg127 1.98, In7 2.19", "H125": "C128 1.25", "Mg127": "N119 1.98, C140 2.37, C139 2.38, C141 2.40, C138 2.40, C142 2.41, C129 2.43, C130 2.67, Ga10 3.29", "C128": "H133 1.09, H125 1.25, C132 1.46, C129 1.46", "C129": "H134 1.08, C130 1.38, C128 1.46, Mg127 2.43", "C130": "H135 1.08, C129 1.38, C131 1.44, Mg127 2.67", "C131": "H136 1.08, C132 1.37, C130 1.44", "C132": "H137 1.08, C131 1.37, C128 1.46"}, "bader_charges_e": {"N119": -1.65, "H125": 0.24, "Mg127": 1.7, "C128": -0.13, "C129": -0.21, "C130": -0.13, "C131": -0.06, "C132": -0.05}, "gap_eV": {"r²SCAN+rVV10": 1.72, "HSE06-D3(BJ)": 2.42}, "dipole_e_Å": 1.72, "other_bonds_since_the_reactants": "Ga10–Mg127 formed, and Ga10–N119 parted"}, {"state": "the path's end", "is": "a minimum", "energy_eV": -0.05, "lengths_Å": {"C128–H125": 1.1, "Mg127–C128": 3.5, "N119–H125": 3.16, "Mg127–N119": 1.96, "Mg127–C129": 2.57, "Mg127–C130": 2.73, "Mg127–C131": 3.66, "Mg127–C132": 4.04}, "bonded_neighbours_Å": {"N119": "Mg127 1.96, Ga6 2.02, Ga10 2.12, In7 2.24", "H125": "C128 1.10", "Mg127": "N119 1.96, C139 2.36, C138 2.37, C140 2.38, C142 2.41, C141 2.41, C129 2.57", "C128": "H133 1.10, H125 1.10, C132 1.49, C129 1.49", "C129": "H134 1.08, C130 1.36, C128 1.49, Mg127 2.57", "C130": "H135 1.08, C129 1.36, C131 1.46", "C131": "H136 1.08, C132 1.35, C130 1.46", "C132": "H137 1.08, C131 1.35, C128 1.49"}, "bader_charges_e": {"N119": -1.71, "H125": 0.09, "Mg127": 1.7, "C128": 0.0, "C129": -0.17, "C130": -0.1, "C131": -0.04, "C132": -0.04}, "gap_eV": {"r²SCAN+rVV10": 2.07, "HSE06-D3(BJ)": 2.86}, "dipole_e_Å": 1.97}, {"state": "the surface after the step", "is": "a minimum", "lengths_Å": {"Mg127–N119": 1.93}, "bonded_neighbours_Å": {"N119": "Mg127 1.93, Ga6 2.04, Ga10 2.11, In7 2.23", "Mg127": "N119 1.93, C139 2.29, C140 2.30, C138 2.30, C141 2.32, C142 2.32"}, "bader_charges_e": {"N119": -1.75, "Mg127": 1.68}, "gap_eV": {"r²SCAN+rVV10": 2.13, "HSE06-D3(BJ)": 2.92}, "band_edges_from_the_vacuum_eV": {"r²SCAN+rVV10": {"highest_filled": -5.32, "lowest_empty": -3.19}, "HSE06-D3(BJ)": {"highest_filled": -5.76, "lowest_empty": -2.85}}, "dipole_e_Å": 1.71}, {"state": "the leaving gas", "is": "a molecule of C₅H₆", "lengths_Å": {"C128–H125": 1.1}, "bonded_neighbours_Å": {"H125": "C128 1.10", "C128": "H133 1.10, H125 1.10, C129 1.50, C132 1.50", "C129": "H134 1.08, C130 1.35, C128 1.50", "C130": "H135 1.08, C129 1.35, C131 1.46", "C131": "H136 1.08, C132 1.35, C130 1.46", "C132": "H137 1.08, C131 1.35, C128 1.50"}, "bader_charges_e": {"H125": 0.03, "C128": 0.02, "C129": -0.05, "C130": -0.04, "C131": -0.04, "C132": -0.05}, "homo_lumo_gap_eV": {"r²SCAN+rVV10": 4.15, "HSE06-D3(BJ)": 5.0}}]}, "structures": {"about": "Positions in Å of the reacting groups and the atoms that hold them, with the vacuum along +z. The slab is periodic in its plane, so two bonded atoms may be printed a cell apart. The minima and saddles are r²SCAN+rVV10's.", "the path's start": "Ga6 3.73 3.38 16.61; In7 1.06 4.85 16.78; Ga10 3.80 6.31 16.65; N119 2.99 4.79 17.92; H125 3.08 4.73 18.94; Mg127 4.47 7.99 21.45; C128 4.23 6.74 23.36; C129 5.57 7.20 23.31; C130 6.19 6.62 22.17; C131 5.23 5.80 21.52; C132 4.03 5.87 22.26; H133 3.51 6.98 24.13; H134 6.05 7.86 24.02; H135 7.21 6.77 21.85; H136 5.40 5.23 20.62; H137 3.11 5.35 22.03; C138 2.78 9.21 20.39; C139 3.61 10.17 21.02; C140 4.90 10.08 20.44; C141 4.87 9.08 19.45; C142 3.55 8.53 19.42; H143 1.73 9.05 20.58; H144 3.31 10.87 21.79; H145 5.75 10.70 20.68; H146 5.73 8.72 18.89; H147 3.20 7.68 18.84", "saddle 1": "Ga6 3.72 3.35 16.63; In7 1.07 4.83 16.77; Ga10 3.80 6.34 16.69; N119 2.96 4.67 17.96; H125 2.79 4.43 18.94; Mg127 4.75 5.24 20.15; C128 4.33 3.54 21.85; C129 5.71 3.84 21.88; C130 6.27 3.49 20.63; C131 5.23 2.96 19.82; C132 4.03 2.99 20.58; H133 3.62 3.70 22.65; H134 6.24 4.29 22.71; H135 7.30 3.61 20.34; H136 5.34 2.56 18.83; H137 3.07 2.61 20.26; C138 3.33 7.08 20.81; C139 4.40 6.98 21.73; C140 5.61 7.26 21.06; C141 5.29 7.56 19.71; C142 3.89 7.46 19.56; H143 2.28 6.95 21.02; H144 4.30 6.71 22.77; H145 6.59 7.25 21.49; H146 6.01 7.85 18.96; H147 3.30 7.70 18.68", "saddle 2": "Ga6 3.69 3.36 16.69; In7 1.10 4.79 16.87; Ga10 3.83 6.41 16.61; N119 2.89 4.47 18.11; H125 2.52 3.32 19.27; Mg127 3.77 5.27 19.70; C128 2.60 2.55 20.25; C129 3.35 3.40 21.18; C130 4.69 3.13 21.02; C131 4.84 2.04 20.10; C132 3.60 1.63 19.71; H133 1.58 2.24 20.45; H134 2.90 4.09 21.88; H135 5.51 3.64 21.53; H136 5.79 1.61 19.79; H137 3.36 0.83 19.02; C138 3.06 7.28 20.78; C139 4.06 6.69 21.59; C140 5.27 6.69 20.86; C141 5.03 7.31 19.61; C142 3.66 7.68 19.56; H143 2.02 7.44 21.05; H144 3.92 6.31 22.59; H145 6.22 6.32 21.20; H146 5.78 7.49 18.85; H147 3.14 8.18 18.76", "the path's end": "Ga6 3.73 3.40 16.64; In7 1.10 4.84 16.84; Ga10 3.78 6.29 16.70; N119 3.03 4.76 17.97; H125 2.32 2.16 19.60; Mg127 3.74 5.28 19.72; C128 3.05 1.91 20.38; C129 3.59 3.10 21.09; C130 4.94 3.14 20.92; C131 5.36 2.01 20.10; C132 4.27 1.28 19.79; H133 2.52 1.23 21.06; H134 3.00 3.74 21.73; H135 5.61 3.86 21.36; H136 6.38 1.81 19.81; H137 4.26 0.36 19.22; C138 3.00 7.08 21.07; C139 4.06 6.43 21.75; C140 5.24 6.60 21.00; C141 4.92 7.37 19.85; C142 3.54 7.67 19.90; H143 1.97 7.16 21.39; H144 3.98 5.92 22.70; H145 6.23 6.24 21.25; H146 5.62 7.68 19.08; H147 2.97 8.25 19.18"}, "run_times": ["relaxations with the learned potential PET-MAD and D3(BJ) (126 atoms): 38 s on 8 vCPUs (AMD EPYC).", "search for the step's paths with the learned potential PET-MAD and D3(BJ) (147 atoms): 9,297 s on 16 vCPUs (AMD EPYC).", "r²SCAN+rVV10 relaxation in our DFT code, with the learned potential PET-MAD choosing the steps, 5 runs (126 to 147 atoms): 126 to 333 s each on 16 vCPUs (AMD EPYC, Intel Xeon).", "r²SCAN+rVV10 single point in our DFT code, with a search for lower electronic states, 10 runs (126 to 147 atoms): 207 to 469 s each on 16 vCPUs (AMD EPYC).", "r²SCAN+rVV10 relaxation of a molecule in our DFT code, with the learned potential PET-MAD choosing the steps, 2 runs (11 to 21 atoms): 44 to 51 s each on 8 vCPUs (AMD EPYC).", "r²SCAN+rVV10 single point of a molecule in our DFT code, with a search for lower electronic states, 2 runs (11 to 21 atoms): 54 to 67 s each on 8 vCPUs (AMD EPYC).", "r²SCAN+rVV10 search for saddles and their ends in our DFT code, with the learned potential PET-MAD choosing the steps, 3 runs (147 atoms): 1,545 to 5,694 s each on 16 vCPUs (AMD EPYC).", "rev-vdW-DF2 single point of a molecule in our DFT code, with a search for lower electronic states, 2 runs (11 to 21 atoms): 33 to 47 s each on 8 vCPUs (AMD EPYC).", "RPBE single point of a molecule in our DFT code, with a search for lower electronic states, 2 runs (11 to 21 atoms): 18 to 25 s each on 8 vCPUs (AMD EPYC).", "HSE06-D3(BJ) single point of a molecule in our DFT code, with a search for lower electronic states (21 atoms): 14 s on one H200.", "ωB97M-V single point of a molecule in our DFT code, with a search for lower electronic states (21 atoms): 17 s on one H200.", "HSE06-D3(BJ) single point of a molecule in our DFT code, with a search for lower electronic states (11 atoms): 59 s on 8 vCPUs (AMD EPYC).", "ωB97M-V single point of a molecule in our DFT code, with a search for lower electronic states (11 atoms): 177 s on 8 vCPUs (AMD EPYC).", "rev-vdW-DF2 single point in our DFT code, with a search for lower electronic states (126 atoms): 169 s on 16 vCPUs (AMD EPYC).", "RPBE single point in our DFT code, with a search for lower electronic states (126 atoms): 175 s on 16 vCPUs (AMD EPYC).", "HSE06-D3(BJ) single point in our DFT code, with a search for lower electronic states (126 atoms): 28 s on one H200.", "ωB97M-V single point in our DFT code, with a search for lower electronic states (126 atoms): 80 s on one H200.", "rev-vdW-DF2 single points on 6 structures in our DFT code, with a search for lower electronic states (147 atoms): 1,392 s on 16 vCPUs (AMD EPYC).", "RPBE single points on 6 structures in our DFT code, with a search for lower electronic states (147 atoms): 995 s on 16 vCPUs (AMD EPYC).", "HSE06-D3(BJ) single points on 6 structures in our DFT code, with a search for lower electronic states (147 atoms): 165 s on one H200.", "ωB97M-V single points on 6 structures in our DFT code, with a search for lower electronic states (147 atoms): 506 s on one H200.", "r²SCAN+rVV10 force constants by finite differences in our DFT code, 7 runs (126 to 147 atoms): 671 to 3,158 s each on 16 vCPUs (AMD EPYC).", "r²SCAN+rVV10 force constants by finite differences in our DFT code, 2 runs (11 to 21 atoms): 352 to 412 s each on 8 vCPUs (AMD EPYC)."]}